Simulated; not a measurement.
{"fragment": "Al(C2H5)2Cl", "formula": "AlC4H10Cl", "face": "CoAl(110)", "about": "Part of a network of reactions for the thermal atomic layer deposition of CoAl on itself. The slab was cut from the crystal at rev-vdW-DF2's lattice (a = 2.839 Å), and is 6.2 Å thick, with its lowest 50% of atoms held and Al and Co outermost. It's the face that NiAl and RhAl have lowest in rev-vdW-DF2, and its surface energy is 5% above that of CoAl's own lowest, (210), at the middle of the film's range of chemical potentials. In rev-vdW-DF2's tests of this slab with Cl, CO and an adatom, a finer k-mesh than the energies' moved an energy of adsorption by up to 0.02 eV (0.8%), a wider cell (where the site was the same) by 0.006 eV (0.3%), and more held layers by 0.04 eV (1.9%), where the percentages are of those energies' mean size. The clean slab has no moment in rev-vdW-DF2, but r²SCAN+rVV10 has a magnetic state that is 41 meV an atom lower, which isn't used.", "method": "Plane-wave PAW DFT. rev-vdW-DF2 made the structures and vibrations, from starts that learned potentials proposed, and r²SCAN+rVV10, optB88-vdW and RPBE are single points on those structures. optB88-vdW is close kin to rev-vdW-DF2, so their agreement shows little, and RPBE has no dispersion, so it binds large fragments too weakly. A star marks what is adsorbed. Each fragment is alone in its cell on a clean face, where a film that grows is crowded and rough. Energies are electronic, with no zero-point energy unless they say so. The slab is Al32Co32, with its lowest 32 atoms held, in a cell of 0.91 nm² by 25 Å, with a dipole correction. Its k-mesh is 2×2 shifted for structures and 3×3 shifted for energies, which are extrapolated from a Gaussian smearing of 0.2 eV. Each energy had a search for lower electronic states. rev-vdW-DF2's also tested for a magnet, and the other methods have spin only where it found one. Free molecules and solids were relaxed in rev-vdW-DF2 too, in cells and meshes of their own, and each method has one cutoff for them and the slab. Atoms count as bonded within 1.22 times the sum of their covalent radii plus 0.1 Å, and hollows of different stacking aren't told apart. Wavenumbers are with the slab held still, so by the reduced mass the stretch of a bond to one of its atoms is too low, by up to about half where that atom is much the lighter.", "search": "The learned potential PET-MAD relaxed 112 starts, which were made by docking it at random sites. It then tried 96 changes to the lowest. Another learned potential relaxed 144 more starts. DFT relaxed 5 of the proposed structures.", "known_errors": ["Against 9 binding energies of H, O and small molecules on Ru, Rh and Ir, derived from measurements, the mean absolute error was 0.33 eV (29% of the mean size) in rev-vdW-DF2, 0.49 (43%) in r²SCAN+rVV10, 0.33 (29%) in optB88-vdW and 0.29 (25%) in RPBE. In rev-vdW-DF2, all of them were too strong. RPBE's error is mostly that of NH₃ and two alkanes, which it binds too weakly or not at all. In rev-vdW-DF2, 7 differences between them of over 0.2 eV (0.61 on average) were 25% off, and 100% had the right sign. So rev-vdW-DF2 missed our pass mark (0.2 eV and 25%, with differences under 50% off and 85% right in sign). Trends between faces are barely tested. No measured case had a halogen, a precursor or a large ligand, or was on Mo or a compound.", "In all 26 whole reactions that were checked against tabulated enthalpies (of metal halides, carbonyls and RuO₄), all four methods put the way from the gaseous precursor to the film too far uphill, by a mean 1.6 to 1.9 eV a molecule (47% to 57% of the mean size). Their spread doesn't show this error, and how it's shared among the steps is unknown.", "A random 75 early fragments were searched again, about three times as hard and from another seed. In rev-vdW-DF2 that found a state over 0.1 eV lower (3% of a mean formation energy) in 6 of them, by at most 0.8 eV. The larger ones among them had had about 50 to 65 starts on PET-MAD, where later ones have 112."], "first_starts_that_became_something_else_on_PET-MAD": {"Al(C2H5)2* + Cl*": 43, "Al(C2H5)Cl* + C2H5*": 4}, "adsorption_energy_eV": {"reaction": "Al(C2H5)2Cl(g) → Al(C2H5)2Cl*", "rev-vdW-DF2": -1.76, "r²SCAN+rVV10": -1.98, "optB88-vdW": -1.76, "RPBE": -0.4, "range": "1.58 eV, 107% of their mean size (0.22 eV without RPBE)", "signs": "agree"}, "formation_energy_eV": {"reaction": "Al(solid) + 4 CH4(g) + HCl(g) → Al(C2H5)2Cl* + 3.5 H2(g)", "rev-vdW-DF2": -0.03, "r²SCAN+rVV10": 0.03, "optB88-vdW": -0.26, "RPBE": 1.74, "range": "2.00 eV, 388% of their mean size (0.29 eV without RPBE)", "signs": "differ, but only by RPBE's"}, "desorption": {"about": "Whole, by detailed balance with an ideal gas, assuming that every collision sticks with no barrier, on 15 sites a nm². It may react sooner. The adsorbate's atoms vibrate harmonically on a rigid slab, with imaginary modes and those under 50 cm⁻¹ raised to that, which understates the entropy of what is loosely bound.", "°C": [200, 300, 400], "rev-vdW-DF2_zero_point_change_on_adsorbing_eV": -0.04, "free_energy_of_adsorption_at_10_Pa_eV": {"rev-vdW-DF2": [-0.43, -0.16, 0.12], "r²SCAN+rVV10": [-0.66, -0.38, -0.11], "optB88-vdW": [-0.43, -0.16, 0.12]}, "log10_rate_constant_per_s": {"rev-vdW-DF2": [-0.8, 2.4, 4.7], "r²SCAN+rVV10": [-3.1, 0.5, 3.0], "optB88-vdW": [-0.8, 2.4, 4.7], "range": [2.3, 1.9, 1.7]}, "unbound_at_this_structure_or_too_weakly_bound_for_a_rate_in": ["RPBE"]}, "in_rev-vdW-DF2": {"bonded": "Al to 1 Al and 1 Co; Cl to 1 Co", "bonds_to_the_slab_Å": {"Al1–Co(s)": [2.49], "Al1–Al(s)": [2.85], "Cl16–Co(s)": [2.32]}, "own_bonds_Å": {"Al1–C2": 2.04, "C2–C5": 1.52, "Al1–C9": 2.0, "C9–C12": 1.53, "Al1–Cl16": 2.38}, "bader_charge_e": -0.02, "bader_charges_e": {"Al1": 2.07, "C2": -0.63, "C5": 0.02, "C9": -0.62, "C12": 0.03, "Cl16": -0.71}, "work_function_eV": {"clean": 5.0, "with_it": 4.82}, "d_band_centre_of_the_bonded_atoms_when_clean_eV": -0.72, "largest_move_of_a_slab_atom_Å": 0.15, "wavenumbers_cm-1": "29 48 65 69 83 111 119 133 146 181 195 207 227 246 262 312 485 534 578 622 846 889 916 928 977 1000 1117 1138 1186 1204 1303 1329 1357 1374 1390 1418 1436 1444 2535 2877 2888 2899 2926 2930 2940 2949 2969 2980", "poses_and_their_eV_above_it_on_the_structures_mesh": [["Al to 1 Al and 1 Co; Cl to 1 Co", 0.0], ["Al to 2 Al and 2 Co; Cl to 1 Co", 0.01], ["Al to 2 Al and 1 Co; Cl to 1 Co", 0.01]], "structure_Å": "Al1 0.00 0.00 2.14; C2 1.36 -1.27 2.96; H3 1.06 -1.16 4.02; H4 1.13 -2.33 2.71; C5 2.86 -1.02 2.85; H6 3.22 -1.21 1.80; H7 3.15 0.02 3.08; H8 3.47 -1.70 3.47; C9 -0.54 1.48 3.37; H10 -1.42 2.02 2.97; H11 -0.88 0.97 4.29; C12 0.59 2.47 3.69; H13 0.96 2.98 2.78; H14 0.27 3.25 4.39; H15 1.46 1.96 4.14; Cl16 -1.82 -1.52 2.23; Al(s) 1.06 -1.44 -0.07; Co(s) 0.24 0.89 -0.17; Co(s) -1.42 -1.45 -0.06"}, "run_times": ["a search for a fragment's poses with the learned potential PET-MAD (80 atoms): 575 s on 16 vCPUs (Intel Xeon).", "relaxations with a learned potential, and not DFT (80 atoms): 27 s on one shared H100.", "rev-vdW-DF2 relaxation of a slab, 6 runs (64 to 80 atoms): 17 to 311 s each on 16 vCPUs (AMD EPYC, Intel Xeon).", "rev-vdW-DF2 single point on a slab, with a search for lower electronic states, 4 runs (64 to 80 atoms): 11 to 888 s each on 16 vCPUs (AMD EPYC, Intel Xeon).", "r²SCAN+rVV10 single point on a slab, with a search for lower electronic states, 2 runs (64 to 80 atoms): 66 to 87 s each on 16 vCPUs (AMD EPYC).", "optB88-vdW single point on a slab, with a search for lower electronic states, 2 runs (64 to 80 atoms): 23 to 85 s each on 16 vCPUs (AMD EPYC, Intel Xeon).", "RPBE single point on a slab, with a search for lower electronic states, 2 runs (64 to 80 atoms): 18 to 22 s each on 16 vCPUs (AMD EPYC).", "rev-vdW-DF2 force constants of an adsorbate by finite differences in the DFT code, 3 runs (80 atoms): 288 to 1,392 s each on 16 vCPUs (AMD EPYC, Intel Xeon)."]}